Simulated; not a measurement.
{"formula": "RbAuPo", "space_group": "Pmma", "property": "refractive index and optical absorption", "method": {"name": "r²SCAN with spin–orbit coupling, by independent particles, with the shift that would give HSE06's gap without the coupling, and without excitons, local fields or phonons", "program": "dft", "known_error": "In our tests it missed 15 measured gaps of compounds of Tl, Pb or Bi by 0.4 eV on average, mostly too low, and eight refractive indices were 4% too high."}, "notes": ["Each transition is smeared by 0.1 eV, which limits how well an onset is placed.", "The remaining notes are on the crystal's structure and ground state.", "Nearly all the compounds of Po from which the hull is built are copies of like elements' compounds, so a missing competing phase is likelier than usual.", "The ground state's two gaps alone don't show whether spin–orbit coupling has inverted the bands.", "Without spin–orbit coupling, the gap in r²SCAN+rVV10 of a compound of Pb, Bi or Po can be far wider than the real one, as it is in PbTe and Bi₂Te₃.", "With spin–orbit coupling a gap in r²SCAN+rVV10 is usually too narrow, unless the bands are inverted, so it needn't be nearer the real one than the gap without."], "values": {"refractive_index_at_long_wavelengths": 2.94, "electronic_permittivity": 8.97, "refractive_index_at_589_nm": 3.66, "refractive_index_at_589_nm_by_polarisation": {"along a": 3.59, "along b": 2.26, "along c": 5.15}, "birefringence_at_long_wavelengths": 1.378, "birefringence_at_589_nm": 2.89, "abbe_number": null, "onset_of_direct_absorption_at_1_per_μm_eV": 1.1, "onset_above_band_gap_eV": 0.12, "onset_of_direct_absorption_at_10_per_μm_eV": 1.84, "direct_absorption_at_589_nm_per_μm": 33, "efficiency_of_an_ideal_solar_cell_0.5_μm_thick_by_direct_absorption_percent": 27.6}, "structure": {"cell": {"a": 5.766, "b": 5.204, "c": 7.409}, "sites": [["Rb", "2e", 0.25, 0, 0.2744], ["Au", "2b", 0, 0.5, 0], ["Po", "2f", 0.25, 0.5, 0.688]], "relaxed_in": "r²SCAN+rVV10", "starting_structure": "a calculated one, made by putting other elements into a structure from the Materials Project or the Crystallography Open Database, with its cell estimated from like compounds, by learned potentials and a fit to DFT's volumes"}, "ground_state": {"method": "r²SCAN+rVV10", "program": "dft", "energy_above_hull_meV_per_atom": 0, "magnetic_order": "none"}, "notes_on_the_results": {"notes": ["Every transition is moved up by 0.25 eV, which without the coupling would make the least direct gap 1.39 eV, as in HSE06. The coupling narrows r²SCAN's least direct gap by 0.28 eV, to 0.85 eV, which the shift makes 1.10 eV. It narrows r²SCAN's band gap by 0.32 eV, and the same change turns the 1.30 eV in HSE06 into 0.98 eV.", "Some polarisation reaches 1 per μm at 1.10 eV, and at 1.99 eV all of them do, a spread of 0.89 eV. By axis, it is first reached at 1.10 eV along a, 1.99 eV along b and 1.83 eV along c.", "Up to 8 eV, the mean ε₂, smoothed by 0.1 eV, has peaks of 12 at 2.2 eV and 7.6 at 3.5 eV.", "Light of 589 nm lies above the direct gap, so the index there is the real part of a complex one, which we haven't tested and which can change fast with the wavelength. The mean index doesn't rise from 656 nm to 486, where it is 3.74 and 2.56, so it has no Abbe number.", "The mean indices, the absorption, its onsets and the efficiency are from n and k averaged over the three principal polarisations, whose permittivities are the eigenvalues of the complex tensor. The electronic permittivity is the mean of those eigenvalues in the static limit, and so needn't be the mean index squared. At 589 nm the three polarisations have indices of 2.26, 3.59 and 5.15, and coefficients 4πk/λ of 1.4, 56 and 40 per μm. Where the polarisations differ much, a real film or powder can be far from their mean, depending on its grains' size and orientation.", "Sunlight (AM1.5G) offers 49.3 mA/cm² above the band gap of 0.98 eV, of which a film 500 nm thick on a mirror, with no reflection at its front, absorbs 43.6 by direct transitions. With only the radiative loss of a perfect absorber with that gap, a film's efficiency would be 27.6%.", "Without the coupling, by the same functional and shift, absorption would reach 1 per μm at 1.57 eV, which is 0.27 eV above its band gap of 1.30 eV; the spread between polarisations would be 1.01 eV; at 589 nm the absorption would be 11 per μm and the index 3.65; a film's efficiency would be 25.0%."]}, "run_times": {"this_property": ["r²SCAN single point, 2 runs (6 atoms): 14 s (54 k-points) and 24 s (180 k-points) on 4 vCPUs (Intel Xeon).", "r²SCAN single point with band energies, 4 runs (6 atoms, 54 k-points): from 11 s (bands at 7 k-points) to 29 s (bands at 72 k-points) on 4 vCPUs (Intel Xeon), summing to 76 s.", "HSE06 single point with band energies (6 atoms, 90 k-points, bands at 6 k-points): 34 s on 16 vCPUs (Intel Xeon).", "r²SCAN+SOC single point with band energies (6 atoms, 54 k-points, with a search for the band edges over many further k-points): 4.5 min on 16 vCPUs (Intel Xeon).", "r²SCAN+SOC single point with independent-particle optics (6 atoms, 180 k-points, 4,860-point k-mesh for the optics, 78 empty bands): 26 min on 32 vCPUs (Intel Xeon).", "r²SCAN single point with independent-particle optics (6 atoms, 180 k-points, 4,860-point k-mesh for the optics, 39 empty bands): 4.0 min on 16 vCPUs (Intel Xeon).", "r²SCAN single point with independent-particle optics (6 atoms, 72 k-points, 39 empty bands, k·p interpolation between the k-points): 3.6 min on 4 vCPUs (Intel Xeon).", "Together these used 17 vCPU-hours."]}}